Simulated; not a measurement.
{"formula": "Ca3Co2O6", "space_group": "C2/c", "property": "dielectric response", "method": {"name": "r²SCAN+U (U = 2.3 eV on Co) finite displacements for the vibrations and the Born charges, by forces and Berry phases, and HSE06 perturbation theory for the electronic permittivity, at 0 K, in its magnetic order", "program": "dft", "known_error": "In our tests of this method on magnetic insulators in which HSE06 gave a value, most of them with a U, the electronic permittivity was typically 5% from the measured one (12 crystals, whose mean errors reached 10%), and the static one typically 7% (15, many measured at room temperature, whose mean errors reached 21%)."}, "notes": ["Perturbation theory here doesn't take r²SCAN with spin, so the electronic permittivity is HSE06's, on the same structure.", "The indices and the reflectance, at normal incidence, hold well below the gap and above the vibrations, and the polarisability is by Clausius and Mossotti's relation. A single permittivity is a mean over directions, and the single index and the reflectance follow from the mean electronic permittivity. The principal indices are listed lowest first, and the birefringence is their spread.", "Tensors have x along a and y in the plane of a and b, and a Born tensor is that of the atom at its site's listed position, with a row for each direction of the field. An element's sites are numbered in the structure's order.", "The listed frequencies are harmonic, at Γ and transverse, with each degenerate set given once. Stability away from Γ wasn't calculated.", "The remaining notes are on the crystal's structure and ground state.", "In our tests on oxides, the gap in r²SCAN with a U missed measured ones by 0.5 eV on average, and was about as often too wide as too narrow.", "r²SCAN+U can choose the wrong magnetic order, or give one to a crystal that really has none.", "With a U, an order of the d orbitals can distort a crystal far more than it really does."], "caution": "Some of these results are doubtful; see the notes after them.", "values": {"static_permittivity": 17.4, "electronic_permittivity": 4.7, "ionic_permittivity": 12.7, "refractive_index": 2.17, "principal_refractive_indices": [2.037, 2.038, 2.407], "birefringence": 0.37, "reflectance_below_the_gap": 0.136, "electronic_polarisability_Å3_per_formula_unit": 16.2, "static_permittivity_tensor": [[18.4, 0, -3.1], [0, 13.1, 0], [-3.1, 0, 20.8]], "electronic_permittivity_tensor": [[5.25, 0, 0.77], [0, 4.15, 0], [0.77, 0, 4.7]], "born_charges_e": [{"site": "Ca1", "mean": 2.67, "tensor": [[2.83, 0, -0.25], [0, 2.67, 0], [-0.6, 0, 2.51]]}, {"site": "Ca2", "mean": 2.62, "tensor": [[2.34, -0.03, -0.23], [0.26, 2.84, 0.33], [-0.05, 0.2, 2.67]]}, {"site": "Co1", "mean": 1.5, "tensor": [[1.66, -0.05, 0.55], [-0.07, 1.25, 0.11], [0.15, 0.2, 1.58]]}, {"site": "Co2", "mean": 3.12, "tensor": [[4.18, 0, 1.4], [0, 1.94, 0], [1.59, 0, 3.24]]}, {"site": "O1", "mean": -2.06, "tensor": [[-2.4, 0.37, -0.01], [0.3, -1.81, -0.26], [-0.05, -0.34, -1.98]]}, {"site": "O2", "mean": -2.11, "tensor": [[-1.97, -0.21, -0.45], [-0.07, -2.39, 0.14], [-0.53, 0.07, -1.96]]}, {"site": "O3", "mean": -2.09, "tensor": [[-2.3, -0.11, -0.16], [-0.29, -1.56, 0.31], [0.06, 0.3, -2.39]]}], "infrared_active_frequencies_cm-1": [122, 185, 187, 190, 191, 206, 206, 215, 244, 246, 251, 253, 279, 282, 301, 314, 324, 337, 352, 401, 403, 416, 417, 437, 448, 452, 537, 540, 540, 553, 578, 586, 596], "permittivity_that_each_adds": [3.82, 0.28, 0.45, 0.06, 0.01, 0.13, 0.0, 0.35, 1.25, 1.25, 0.38, 0.4, 0.45, 0.02, 0.02, 1.71, 0.0, 0.37, 0.01, 0.06, 0.03, 0.0, 0.02, 0.48, 0.18, 0.2, 0.02, 0.19, 0.11, 0.09, 0.06, 0.23, 0.09], "other_optical_frequencies_cm-1": [53, 150, 168, 183, 183, 193, 204, 221, 225, 229, 239, 253, 263, 277, 280, 306, 323, 334, 397, 397, 430, 442, 449, 514, 548, 550, 582, 586, 625, 657], "highest_polar_longitudinal_frequency_cm-1": 672}, "structure": {"cell": {"a": 8.659, "b": 9.025, "c": 6.297, "beta": 93.5}, "sites": [["Ca", "4e", 0, 0.1214, 0.25], ["Ca", "8f", 0.1809, 0.4363, 0.3822], ["Co", "4c", 0.25, 0.25, 0], ["Co", "4e", 0, 0.7567, 0.25], ["O", "8f", 0.0617, 0.3507, 0.0436], ["O", "8f", 0.1235, 0.085, 0.9117], ["O", "8f", 0.219, 0.3132, 0.7107]], "relaxed_in": "r²SCAN+U (U = 2.3 eV on Co)", "starting_structure": "a calculated one from the Materials Project"}, "ground_state": {"method": "r²SCAN+U", "program": "dft", "energy_above_hull_meV_per_atom": 30, "magnetic_order": "antiferromagnetic", "kind_of_order_is_decided_in_this_method": false}, "notes_on_the_results": {"notes": ["Of the 12.7 that the ions add to the mean permittivity, 3.82 comes from the vibration at 122 cm⁻¹ (kinetic energy 66% Co and 29% O), 1.71 from that at 314 cm⁻¹ (52% Co, 35% O and 13% Ca) and 1.25 from that at 246 cm⁻¹ (62% Ca, 19% O and 19% Co). The polar vibrations' mean frequency, weighted by what each adds and taken over inverse squares, is 184 cm⁻¹.", "The lowest optical vibration's kinetic energy is 48% Co, 34% Ca and 18% O, and the highest one's 100% O.", "Where the gap without exact exchange is narrow or closed, as it is here, HSE06's electronic permittivity can be far off.", "The structure's symmetry forbids piezoelectricity.", "For comparison, the crystal was relaxed again and calculated wholly in PBEsol, with a U of 3.32 eV on Co. Its volume there is 1.6% smaller. Its gap on the k-mesh is then 0.98 eV. That gives a mean electronic permittivity of 6.02 and a static one of 19.6, with the lowest vibration at 64 cm⁻¹. That relaxation, and any run in PBEsol with phonons or Berry phases, count in this record's times, but not in its values.", "The remaining notes are on the crystal's structure and ground state.", "The crystal's relaxation began in space group R-3c with 22 atoms in the primitive cell, and didn't keep that symmetry."]}, "run_times": {"this_property": ["r²SCAN+U finite-difference Γ-point phonons with their ground state (44 atoms, 36 k-points, spin-polarised): 80 min on 16 vCPUs (AMD EPYC).", "r²SCAN+U single point with Berry-phase polarisation, 34 runs (44 atoms, 80 k-points, spin-polarised): 5.5 to 15 min each on 16 vCPUs (AMD EPYC), summing to 6.7 h.", "HSE06 single point (44 atoms, 12 k-points, spin-polarised): 18 min on 16 vCPUs (AMD EPYC).", "HSE06 DFPT permittivity and Born charges with their ground state (44 atoms, 12 k-points, further k-points of its own for the field's response, spin-polarised): 13 min on 32 vCPUs (AMD EPYC).", "PBEsol+U single point, 4 runs (44 atoms, spin-polarised): from 19 s (24 k-points) to 46 s (96 k-points) on 16 vCPUs, summing to 2.0 min.", "PBEsol+U search for the lowest filling of the orbitals (44 atoms, 6 k-points, spin-polarised, light settings): 10 min on 4 vCPUs (AMD EPYC).", "PBEsol+U relaxation, 2 runs (44 atoms, spin-polarised): 30 s (40 k-points, 2 steps) and 58 s (24 k-points, 6 steps) on 16 vCPUs (AMD EPYC).", "PBEsol+U single point with band energies, 2 runs (44 atoms, 90 k-points, spin-polarised): 45 s (bands at 20 k-points) and 2.9 min (bands at 103 k-points) on 16 vCPUs (AMD EPYC).", "PBEsol+U DFPT Γ-point phonons, permittivity and Born charges with their ground state (44 atoms, 54 k-points, 96-point k-mesh for the field's response in a reduced basis, spin-polarised): 3.7 h on 32 vCPUs (AMD EPYC).", "Together these used 263 vCPU-hours."]}}